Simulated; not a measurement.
{"material": "amorphous SiO₂/largely crystalline HfO₂ with an oxide layer of 75% Al and 25% Li", "family": "dipole layers between amorphous silica and largely crystalline hafnia", "design": {"dopant": "Al", "codopant": "Li", "share": 25}, "added_cations_1e14_per_cm2": {"Al": 5.44, "Li": 1.81}, "method": "Learned potentials made this structure. NEP89 quenched the two films, and PET-MAD relaxed them, and then, with every mass set to 25 u, melted the middle of the stack at 5000 K, held it at 3200 K for 4.5 ps, cooled it to 1400 K in 9 ps and then to 100 K, and relaxed it. r²SCAN at 500 eV (PAW, Γ point, dipole correction) then relaxed it for up to 12 steps, towards 0.12 eV/Å. Atoms tagged 0 stayed where the potentials put them, and those tagged 2 moved as one body. The undoped stacks' and crystalline oxides' values were calculated beforehand in the DFT code, with the same PAW files. A threshold shift is the vacuum step of a blank, which is the same stack with a layer of HfO₂, less this stack's.", "check_against_measurements": "This method missed its check: for six elements, differences between mean shifts were 0.32 V off, where 0.25 was allowed and predicting no change gives 0.44. That supports a large change's direction, and not its size. The other quantities are unchecked. Measured with Al alone, in other stacks: +40 mV for each 10¹⁴/cm² (Suarez-Segovia et al., IEEE Electron Device Letters), and +0.12 V for 0.56 nm of its oxide (Zheng et al., IEEE Transactions on Electron Devices, 2022). No measured shift was compared for Li.", "limits": "There is no silicon channel, gate metal or fixed charge, and the layer was put at the interface by hand. The potentials have no explicit long-range electrostatics. PET-MAD's energies favour large dipoles more than r²SCAN's do, so it probably exaggerates differences between layers. The slab's free faces can set its gap. The melt's height is fixed by an assumed volume for each oxide, which the added thickness mostly repeats.", "note": "This is one small glass. Its step scatters from glass to glass by 0.6 to 1.2 V, depending on the layer, so only the mean of many is a prediction. A state's shares are as the DFT code divides it among the atoms, and another division would give other shares.", "zero_of_the_shifts": "The blank only adds HfO₂ to HfO₂, which should shift nothing, yet its vacuum step lies 0.26 ± 0.05 V from that of the stack with no layer, for an unknown cause. So the zero of these shifts is unsure by about that much, and those from the blank were mostly more negative than the measured ones.", "threshold_shift_of_all_cells_V": {"mean": -0.305, "standard_error": 0.081, "cells": 128, "mean_from_the_stack_with_no_layer": -0.041}, "r2SCAN": {"vacuum_step_hafnia_less_silica_eV": -1.368, "slab_gap_eV": 4.095, "highest_filled_state_shares": {"O": 0.93, "Si": 0.0, "Hf": 0.04, "Al": 0.02, "Li": 0.0}, "lowest_empty_state_shares": {"O": 0.43, "Si": 0.01, "Hf": 0.53, "Al": 0.0, "Li": 0.03}, "threshold_shift_V": 0.402, "largest_force_left_eV_per_angstrom": 0.061, "dopants": {"Al": {"effective_coordination_number": 4.3, "oxygen_bond_angstrom": 1.803, "share_of_its_oxygens_on_Si": 0.59, "share_of_its_oxygens_on_Hf": 0.45}, "Li": {"effective_coordination_number": 3.51, "oxygen_bond_angstrom": 1.996, "share_of_its_oxygens_on_Si": 0.0, "share_of_its_oxygens_on_Hf": 1.0}}, "Si_O_Si_bridges": 41, "oxygens_on_one_Si": 14, "O_O_bonds": 0}, "HSE06_on_that_structure": {"vacuum_step_hafnia_less_silica_eV": -1.499, "slab_gap_eV": 5.213}, "structure_from_the_learned_potentials": {"cell_angstrom": [10.5, 10.5, 28.0], "elements": "O Si Si Si O O O Si O O O O O O O Si O O Si Si O O Si O O Si O O Si O Si O Si O Si O O O Si O O O O O Si Si O O O Si O O O O Si O O Si O O O O O Si O Si O Si Si Si O O O O Hf O O O Hf Hf O Hf O Hf Hf O O Hf O O O O Hf O O O O Hf Hf O O O Hf O O Hf O O O O Hf O Hf Hf O O Hf Hf Hf O O O O O O O O O Hf O O Hf Hf Hf Hf O O O O Hf O O O O O Al Li O O Al Li Al O O O Al O O Al Al O O", "tags": "000101011001010100111011011100010111100000010000100101010111101011000101121212111112222212121112122222221121222112121211212212111121221211222111111111111111111111", "positions_angstrom": [[7.743, 0.365, 5.48], [9.655, 6.299, 8.098], [7.18, 1.645, 6.355], [8.866, 6.605, 11.17], [1.966, 5.513, 5.682], [2.803, 3.856, 9.691], [10.245, 7.582, 7.313], [1.994, 9.54, 10.173], [2.285, 0.643, 10.721], [6.762, 8.245, 5.285], [7.498, 1.3, 7.933], [0.371, 9.845, 10.212], [8.402, 5.485, 7.448], [5.143, 0.936, 11.246], [0.429, 5.288, 8.02], [9.846, 9.031, 12.816], [3.124, 0.401, 6.706], [3.268, 7.054, 7.444], [6.639, 9.432, 14.218], [5.71, 6.002, 10.93], [9.588, 5.569, 12.161], [9.973, 4.476, 5.728], [4.123, 6.452, 13.413], [5.144, 6.841, 12.245], [5.882, 6.712, 7.273], [9.219, 1.619, 12.203], [7.282, 6.27, 10.928], [7.133, 10.094, 10.055], [1.796, 0.036, 7.576], [5.55, 1.588, 6.155], [4.544, 6.226, 8.031], [9.04, 8.132, 11.743], [3.195, 3.532, 8.123], [9.436, 6.648, 9.645], [2.68, 3.863, 13.755], [3.558, 3.559, 18.018], [9.548, 0.118, 12.767], [1.057, 1.199, 8.47], [6.973, 10.341, 8.482], [4.412, 6.795, 5.146], [4.245, 4.676, 7.648], [9.366, 8.758, 5.294], [4.045, 2.17, 8.231], [0.941, 8.901, 12.68], [7.913, 9.271, 5.874], [8.308, 4.665, 6.051], [7.144, 5.593, 5.247], [2.264, 9.379, 8.622], [3.006, 7.612, 13.614], [2.872, 6.86, 5.866], [5.365, 10.351, 8.124], [4.867, 6.5, 9.607], [7.734, 9.245, 7.523], [2.826, 8.505, 11.068], [6.051, 6.814, 5.661], [10.209, 1.874, 10.861], [7.751, 3.126, 6.025], [6.627, 0.344, 11.426], [3.191, 10.175, 13.085], [3.66, 0.633, 18.581], [10.475, 6.71, 16.882], [1.903, 3.441, 7.11], [9.482, 2.824, 13.183], [0.908, 4.65, 6.588], [9.646, 8.369, 14.267], [2.494, 8.771, 12.646], [0.64, 10.018, 6.605], [0.274, 8.526, 6.114], [4.538, 0.976, 7.273], [0.722, 0.966, 10.057], [1.712, 7.989, 5.476], [6.623, 9.723, 12.632], [1.16, 4.191, 13.972], [2.142, 5.793, 21.033], [9.927, 2.189, 18.617], [10.115, 2.298, 20.826], [7.407, 0.076, 15.027], [2.143, 9.294, 21.036], [5.092, 2.388, 18.442], [6.823, 5.916, 18.623], [3.716, 8.378, 17.401], [10.045, 5.816, 18.72], [8.799, 0.392, 18.626], [3.608, 9.292, 22.433], [6.273, 0.55, 21.331], [7.388, 2.301, 21.034], [4.86, 5.799, 20.849], [6.273, 7.547, 21.332], [0.543, 4.035, 19.129], [4.903, 0.546, 22.806], [5.606, 1.411, 16.659], [7.719, 4.05, 22.85], [9.793, 9.148, 18.627], [6.108, 4.058, 19.249], [2.509, 5.641, 16.849], [7.385, 9.299, 21.036], [2.672, 0.303, 15.759], [3.608, 2.292, 22.433], [8.865, 2.298, 22.414], [10.157, 7.548, 22.781], [7.717, 0.55, 22.849], [10.114, 5.797, 20.826], [3.607, 5.793, 22.431], [4.86, 9.298, 20.85], [1.08, 7.359, 19.155], [1.958, 0.565, 17.522], [2.46, 7.542, 22.85], [6.902, 3.14, 14.572], [2.46, 4.043, 22.849], [4.904, 7.544, 22.806], [1.028, 0.543, 21.314], [8.507, 4.701, 18.15], [1.904, 7.448, 17.333], [1.028, 4.043, 21.311], [4.664, 6.18, 14.908], [2.46, 0.542, 22.854], [7.761, 3.995, 16.047], [8.865, 5.797, 22.414], [8.892, 7.335, 15.69], [5.695, 3.84, 16.625], [10.159, 4.044, 22.782], [8.748, 7.326, 19.017], [10.156, 0.547, 22.782], [4.904, 4.046, 22.808], [6.034, 7.67, 19.296], [4.861, 2.3, 20.85], [6.171, 0.58, 19.124], [6.169, 9.217, 17.21], [4.924, 9.458, 18.756], [0.936, 9.3, 17.351], [2.143, 2.291, 21.036], [5.519, 7.536, 16.22], [1.028, 7.544, 21.312], [8.864, 9.297, 22.414], [7.444, 0.34, 17.008], [7.387, 5.798, 21.034], [8.739, 9.023, 16.889], [8.409, 2.308, 17.04], [7.718, 7.547, 22.848], [6.273, 4.048, 21.332], [10.113, 9.297, 20.826], [4.969, 6.044, 17.634], [0.699, 0.569, 19.234], [3.664, 3.632, 15.047], [5.29, 4.458, 11.115], [5.38, 2.564, 15.205], [1.754, 3.833, 17.584], [9.056, 5.176, 14.956], [7.68, 1.534, 11.707], [3.936, 10.496, 14.717], [3.968, 5.271, 19.222], [4.079, 4.744, 16.636], [3.058, 2.808, 12.447], [7.225, 6.355, 16.646], [5.073, 9.19, 14.796], [9.932, 4.476, 13.501], [4.693, 1.399, 14.0], [0.819, 2.174, 17.226], [3.864, 1.186, 12.35], [3.636, 4.02, 11.179], [3.304, 5.13, 12.809], [7.073, 7.929, 14.73]]}, "structure_after_r2SCAN": {"cell_angstrom": [10.5, 10.5, 28.0], "elements": "O Si Si Si O O O Si O O O O O O O Si O O Si Si O O Si O O Si O O Si O Si O Si O Si O O O Si O O O O O Si Si O O O Si O O O O Si O O Si O O O O O Si O Si O Si Si Si O O O O Hf O O O Hf Hf O Hf O Hf Hf O O Hf O O O O Hf O O O O Hf Hf O O O Hf O O Hf O O O O Hf O Hf Hf O O Hf Hf Hf O O O O O O O O O Hf O O Hf Hf Hf Hf O O O O Hf O O O O O Al Li O O Al Li Al O O O Al O O Al Al O O", "tags": "000101011001010100111011011100010111100000010000100101010111101011000101121212111112222212121112122222221121222112121211212212111121221211222111111111111111111111", "positions_angstrom": [[7.743, 0.365, 5.48], [9.655, 6.299, 8.098], [7.18, 1.645, 6.355], [8.706, 6.527, 11.121], [1.966, 5.513, 5.682], [2.701, 3.829, 9.646], [10.245, 7.582, 7.313], [1.781, 9.403, 10.12], [2.055, 0.488, 10.776], [6.762, 8.245, 5.285], [7.498, 1.3, 7.933], [0.178, 9.749, 10.032], [8.402, 5.485, 7.448], [4.881, 0.764, 11.123], [0.429, 5.288, 8.02], [9.559, 8.922, 12.793], [3.124, 0.401, 6.706], [3.268, 7.054, 7.444], [6.283, 9.192, 14.078], [5.572, 5.883, 10.919], [9.448, 5.499, 12.103], [9.973, 4.476, 5.728], [3.841, 6.248, 13.315], [4.93, 6.677, 12.229], [5.882, 6.712, 7.273], [8.949, 1.49, 12.123], [7.142, 6.136, 10.908], [7.064, 10.032, 10.04], [1.796, 0.036, 7.576], [5.55, 1.588, 6.155], [4.544, 6.226, 8.031], [8.777, 8.053, 11.688], [3.195, 3.532, 8.123], [9.359, 6.615, 9.635], [2.39, 3.661, 13.594], [3.155, 3.308, 17.809], [9.293, 0.01, 12.716], [1.057, 1.199, 8.47], [6.973, 10.341, 8.482], [4.412, 6.795, 5.146], [4.245, 4.676, 7.648], [9.366, 8.758, 5.294], [4.045, 2.17, 8.231], [0.646, 8.769, 12.642], [7.913, 9.271, 5.874], [8.308, 4.665, 6.051], [7.144, 5.593, 5.247], [2.264, 9.379, 8.622], [2.67, 7.35, 13.502], [2.872, 6.86, 5.866], [5.365, 10.351, 8.124], [4.798, 6.475, 9.608], [7.734, 9.245, 7.523], [2.48, 8.265, 10.991], [6.051, 6.814, 5.661], [9.951, 1.718, 10.771], [7.751, 3.126, 6.025], [6.372, 0.214, 11.365], [2.946, 9.92, 12.961], [3.232, 0.39, 18.379], [10.074, 6.455, 16.73], [1.903, 3.441, 7.11], [9.231, 2.703, 13.085], [0.908, 4.65, 6.588], [9.319, 8.232, 14.219], [2.185, 8.548, 12.572], [0.64, 10.018, 6.605], [0.274, 8.526, 6.114], [4.538, 0.976, 7.273], [0.543, 0.872, 9.997], [1.712, 7.989, 5.476], [6.316, 9.531, 12.505], [0.894, 4.051, 13.841], [1.666, 5.537, 20.862], [9.503, 1.949, 18.434], [9.639, 2.042, 20.656], [7.05, -0.17, 14.896], [1.667, 9.037, 20.865], [4.668, 2.134, 18.258], [6.407, 5.654, 18.475], [3.313, 8.116, 17.254], [9.621, 5.56, 18.553], [8.382, 0.147, 18.474], [3.132, 9.036, 22.263], [5.797, 0.293, 21.161], [6.912, 2.044, 20.863], [4.384, 5.542, 20.679], [5.797, 7.291, 21.161], [0.126, 3.781, 18.957], [4.427, 0.29, 22.635], [5.189, 1.163, 16.466], [7.242, 3.793, 22.68], [9.385, 8.901, 18.465], [5.667, 3.798, 19.084], [2.128, 5.408, 16.674], [6.909, 9.042, 20.866], [2.3, 0.069, 15.578], [3.132, 2.035, 22.263], [8.389, 2.041, 22.244], [9.681, 7.291, 22.61], [7.241, 0.294, 22.678], [9.638, 5.54, 20.656], [3.131, 5.536, 22.261], [4.384, 9.042, 20.68], [0.654, 7.113, 18.988], [1.529, 0.321, 17.32], [1.984, 7.286, 22.679], [6.546, 2.934, 14.39], [1.984, 3.786, 22.679], [4.428, 7.288, 22.636], [0.552, 0.286, 21.144], [8.088, 4.43, 17.997], [1.491, 7.197, 17.17], [0.552, 3.786, 21.141], [4.316, 5.925, 14.813], [1.984, 0.286, 22.684], [7.392, 3.769, 15.872], [8.389, 5.54, 22.243], [8.507, 7.1, 15.543], [5.343, 3.606, 16.461], [9.682, 3.788, 22.612], [8.332, 7.065, 18.856], [9.68, 0.291, 22.611], [4.428, 3.79, 22.637], [5.601, 7.419, 19.121], [4.385, 2.043, 20.68], [5.731, 0.342, 18.954], [5.757, 8.994, 17.07], [4.488, 9.216, 18.594], [0.528, 9.049, 17.171], [1.667, 2.035, 20.865], [5.145, 7.306, 16.109], [0.552, 7.287, 21.141], [8.388, 9.04, 22.243], [7.043, 0.095, 16.87], [6.911, 5.542, 20.864], [8.317, 8.764, 16.764], [8.002, 2.063, 16.869], [7.242, 7.291, 22.678], [5.797, 3.792, 21.162], [9.637, 9.041, 20.656], [4.578, 5.787, 17.483], [0.278, 0.32, 19.051], [3.347, 3.405, 14.888], [5.154, 4.335, 11.064], [5.028, 2.352, 15.036], [1.347, 3.594, 17.39], [8.71, 4.982, 14.814], [7.389, 1.427, 11.706], [3.627, 10.313, 14.6], [3.546, 4.98, 19.033], [3.712, 4.517, 16.456], [2.791, 2.628, 12.3], [6.844, 6.119, 16.497], [4.724, 8.961, 14.663], [9.676, 4.347, 13.402], [4.357, 1.194, 13.834], [0.388, 1.927, 17.036], [3.52, 0.95, 12.165], [3.507, 3.88, 11.138], [3.067, 4.928, 12.668], [6.709, 7.685, 14.574]]}, "run_times": ["melt and quench of 2 cells with the learned potential PET-MAD, 64 runs (162 atoms): 2,732 to 5,122 s each on 4 vCPUs (AMD EPYC, Intel Xeon).", "r²SCAN relaxation, 128 runs (162 atoms): 128 to 1,038 s each on 16 vCPUs (AMD EPYC, Intel Xeon).", "HSE06 single point, 4 runs (162 atoms): 562 to 957 s each on 16 vCPUs (AMD EPYC, Intel Xeon)."]}